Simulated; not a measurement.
{"formula": "CuPd2PtO6", "space_group": "Cmmm", "property": "plasma frequency and Fermi velocity", "method": {"name": "r²SCAN+U (U = 3 eV on Cu)", "program": "The DFT code and BoltzTraP2 26.3.1", "known_error": "In our tests on 28 metals, its plasma frequencies missed the measured ones by 13% in the median and were mostly too high, most of all in the magnets Fe and FeSn, at 1.7 and 2.6 times the measured."}, "notes": ["BoltzTraP2 interpolated the bands from 784 irreducible k-points. The sums over the Fermi surface are at 300 K, without spin–orbit coupling. The plasma frequency is Drude's, unscreened. All electrons are taken to have one mean free path λ, which isn't calculated. Correlations that make electrons heavier are left out.", "These figures depend on the U, and this method can leave a real Mott insulator metallic.", "These are the figures of the magnetic order that is given, and can change much with that order.", "The remaining notes are on the crystal's structure and ground state.", "r²SCAN+U can choose the wrong magnetic order, or give one to a crystal that really has none."], "caution": "The crystal's structure or ground state is in some doubt; see the notes after the results.", "structure": {"cell": {"a": 7.21, "b": 9.933, "c": 3.08}, "sites": [["Cu", "2a", 0, 0, 0], ["Pd", "4f", 0.25, 0.25, 0.5], ["Pt", "2b", 0.5, 0, 0], ["O", "4j", 0, 0.1449, 0.5], ["O", "8p", 0.2037, 0.3727, 0]], "relaxed_in": "r²SCAN+U (U = 3 eV on Cu)", "starting_structure": "a calculated one from the Open Quantum Materials Database"}, "values": {"plasma_frequency_eV": 1.72, "rms_fermi_velocity_1e5_m_per_s": 2.88, "resistivity_times_mean_free_path_1e-16_ohm_m2": 51.1, "lowest_plasma_frequency_eV": 0.69, "highest_plasma_frequency_eV": 2.6, "resistivity_times_mean_free_path_along_best_axis_1e-16_ohm_m2": 24.5, "resistivity_times_mean_free_path_along_worst_axis_1e-16_ohm_m2": 240, "spin_polarisation_of_current_percent": -29}, "ground_state": {"method": "r²SCAN+U", "program": "dft", "energy_above_hull_meV_per_atom": 31, "magnetic_order": "ferromagnetic", "kind_of_order_is_decided_in_this_method": false}, "notes_on_the_results": {"notes": ["The plasma frequency is 2.60 eV along c, 1.29 along a and 0.69 along b, with a root mean square of 1.72.", "The resistivity times λ is 24.5 × 10⁻¹⁶ Ω m² along c, 73.4 along a and 240 along b, with a harmonic mean of 51.1.", "The mean plasma frequency is 1.03 eV for the majority spin and 1.38 eV for the minority spin, which add in squares. In these sums the two spins have 0.05 and 0.10 states per eV and atom, with root-mean-square velocities of 2.98 and 2.82 × 10⁵ m/s. With one relaxation time, the current's spin polarisation is 29%, in favour of the minority spin.", "The remaining notes are on the crystal's structure and ground state.", "The magnetic order is undecided, since the lowest states are too close to rank with confidence.", "The crystal comes out as a metal with its U, which suits insulators: a U favours moments, and an order of charges or orbitals that would open a gap can be missed."]}, "run_times": {"this_property": ["r²SCAN+U single point with band energies, 5 runs (10 atoms, 768 k-points, spin-polarised): from 19 s (bands at 120 k-points) to 34 s (bands at 784 k-points) on 16 vCPUs (AMD EPYC), summing to 2.2 min.", "BoltzTraP2, band interpolation and Boltzmann transport, 3 runs (10 atoms): from 6 s (5 bands, 120 irreducible k-points) to 10 s (6 bands, 784 irreducible k-points) on 4 vCPUs (AMD EPYC), summing to 22 s.", "Together these used 37 vCPU-minutes."]}}